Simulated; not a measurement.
{"formula": "La2C2Cl", "space_group": "C2/c", "property": "optical response and colour of a metal", "method": {"name": "r²SCAN", "program": "dft", "known_error": "In our tests on 21 metals, its reflectance near 633 nm missed the measured one by 4 percentage points in the median, but by 19 to 28 in copper, TiN and AuAl₂, and in an earlier test by 38 in VN."}, "notes": ["The spectrum is that of independent particles, without local fields or spin–orbit coupling. The free electrons' damping isn't calculated, but taken as 0.1 eV. The transitions between bands are smeared by 0.1 eV, and their lifetimes, which would smooth peaks and dips, are left out.", "A reflectance is a flat surface's at normal incidence, and the colour is that of its mirror reflection in daylight. They and ε are means over polarisations. The film is free-standing and has that mean ε, and the sunlight is AM1.5G. The sphere is far smaller than the wavelength, and a value for a range is a mean over photon energy.", "r²SCAN misplaces the f levels of La, so the transitions from or to them are unreliable.", "The lowest plasmon is taken as the first energy at which ε₁ rises through zero with an ε₂ under 2, or under 5 if that zero is sharp. The strongest peak of energy loss can lie far higher. Over 8 eV ε₁ often grazes zero, so the plasmon can be many eV wide, and another zero could have counted. Its energy hasn't been tested against measurement."], "structure": {"cell": {"a": 14.952, "b": 4.243, "c": 6.78, "beta": 101.35}, "sites": [["La", "8f", 0.1484, 0.2017, 0.1529], ["C", "8f", 0.2225, 0.3623, 0.5273], ["Cl", "4e", 0, 0.7118, 0.25]], "relaxed_in": "r²SCAN", "starting_structure": "a calculated one from the Materials Project"}, "values": {"unscreened_plasma_energy_of_free_electrons_eV": 2.83, "least_unscreened_plasma_energy_over_polarisations_eV": 0.47, "polarisation_of_plasmon_and_onset": "in the direction in which the crystal conducts best", "lowest_plasmon_eV": 11.48, "interband_onset_eV": null, "reflectance_percent": {"450 nm": 35, "550 nm": 48, "633 nm": 49, "650 nm": 51}, "permittivity_at_633_nm": {"ε1": 3.3, "ε2": 8.9}, "interband_ε2": {"0.5 eV": 7.0, "0.75 eV": 2.5, "1 eV": 3.6, "1.25 eV": 14, "1.5 eV": 18, "2 eV": 9.1, "3 eV": 4.1, "5 eV": 3.3}, "colour_CIELAB": {"L*": 74, "a*": -5, "b*": 14, "C*": 15}, "sunlight_absorbed_by_an_opaque_piece_percent": 55, "daylight_through_a_10_nm_film_percent": 40, "width_of_hyperbolic_range_eV": 0.63, "absorption_of_a_small_sphere_in_water_um2_per_um3": {"400 to 700 nm": 31, "700 to 1350 nm": 5.2}, "mean_interband_ε2_from_800_to_2500_nm": 8.5}, "ground_state": {"method": "r²SCAN", "program": "dft", "energy_above_hull_meV_per_atom": 0, "magnetic_order": "none"}, "notes_on_the_results": {"notes": ["The free electrons' plasma energy is 2.83 eV (4.3 along b, 2.3 along c and 0.5 perpendicular to the bc plane). The plasmon is given for light polarised in the direction in which the crystal conducts best. That polarisation's ε₁ first rises through zero at 1.04 eV, but with an ε₂ of 8.0 that is too damped to count as a plasmon. The lowest zero that is sharp, or has little loss, is the plasmon at 11.48 eV.", "Up to 8 eV, the mean ε₂ of the transitions between bands has local peaks of 19 at 1.4 eV, 12 at 2.2 eV and 4.9 at 5.6 eV. For light polarised in the direction in which the crystal conducts best, the ε₂ of the transitions between bands is already over 1 at 0.3 eV, the lowest energy that is looked at, so no onset is given. A clear window, in which it stays under 1 just above the plasmon, is looked for only where the plasmon lies under 5 eV.", "At 633 nm, by axis, ε is −4.1 + 5.7i along b, −3.5 + 11i at 3° from c and 18 + 11i nearly perpendicular to the bc plane. Depending on the polarisation, the reflectance runs from 42 to 54%, a contrast of 11 points by the unrounded values.", "Between 0.5 and 5 eV, a small sphere of it in water absorbs with its most prominent peak at 2.72 eV, where its cross-section for each volume is 43 μm² per μm³ and ε is −1.3 + 4.3i for the polarisation that absorbs most. The sphere's plasmon needs ε₁ near −3.5 and a small ε₂.", "From 0.3 eV, the lowest energy that is looked at, to 0.93 eV the crystal is hyperbolic: ε₁ is negative for one polarisation and positive for another, and in both larger in size than ε₂. The loss matters least at 0.68 eV, where ε is −31 + 10i along b and 11 + 0.26i perpendicular to the bc plane. Its upper end is set by the negative ε₁, and just beyond it ε is −6.4 + 6.5i along b."]}, "run_times": {"this_property": ["r²SCAN single point with independent-particle optics (10 atoms, 288 k-points, 109 empty bands): 27 min on 16 vCPUs (AMD EPYC)."]}}